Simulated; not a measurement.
{"formula": "FeNi2Al4", "space_group": "R-3m", "property": "magnetic moments under pressure", "method": {"name": "r²SCAN, from cells of slightly less and more volume with the shape and atoms relaxed, at 0 K", "program": "dft", "known_error": "In our tests of r²SCAN on three strongly magnetic metals, the net moment's fall with pressure was within 12% of the measured one in two of them, but three times too small in YFe₂, and in 29 crystals whose d ln m/d ln V was 1 or more, another meta-GGA found no magnetic order in half, and typically differed by a factor of two in the rest."}, "notes": ["The remaining notes are on the crystal's structure and ground state.", "r²SCAN puts the magnetic metals Cr, Fe and Co too low in energy beside many of their compounds, so one that has been made can seem unstable, most of all where that element is among its competing phases.", "A non-collinear magnetic order, of which none was calculated, may be lower.", "r²SCAN can give a metal moments that are too large, or that the real one lacks, and can choose the wrong order."], "caution": "The crystal's structure or ground state is in some doubt; see the notes after the results.", "structure": {"cell": {"a": 4.038, "c": 19.517}, "sites": [["Fe", "3a", 0, 0, 0], ["Ni", "6c", 0, 0, 0.2537], ["Al", "6c", 0, 0, 0.129], ["Al", "6c", 0, 0, 0.3803]], "relaxed_in": "r²SCAN", "starting_structure": "a calculated one from the Alexandria database"}, "values": {"log_moment_slope_with_log_volume": 2.32, "hydrostatic_bulk_modulus_GPa": 137}, "ground_state": {"method": "r²SCAN", "program": "dft", "energy_above_hull_meV_per_atom": 19, "magnetic_order": "antiferromagnetic"}, "notes_on_the_results": {"notes": ["With 2% less and more volume (steps of 0.02 in ln V), and the shape and atoms relaxed, in the same magnetic order, the pressure changes by +2.86 and −2.64 GPa, which is a bulk modulus of 137 GPa. Each 1% of volume changes a by 0.33% and c by 0.34%.", "The integral of the spin density's size, which is 0.35 μB per atom, changes by −4.77% when squeezed and by +4.51% when stretched, so d ln m/d ln V is 2.32.", "The remaining notes are on the crystal's structure and ground state.", "In its magnetic order, a distortion strains the crystal by up to 1.7% and shifts atoms by up to 0.06 Å, which is averaged out in the structure that is given."]}, "run_times": {"this_property": ["r²SCAN relaxation in a fixed cell, 7 runs (14 atoms, 490 k-points, spin-polarised): from 21 s to 49 s (both of those: 3 steps) on 16 vCPUs, summing to 3.9 min."]}}